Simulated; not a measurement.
{"formula": "K2PtP2", "space_group": "Cmcm", "property": "relaxed structure and formation energy", "method": {"name": "r²SCAN+rVV10", "program": "our DFT code"}, "notes": ["A learned potential took the relaxation's first steps, and DFT finished it. No distortion of lower symmetry was looked for, except any that an order of spins or orbitals brings, so the crystal may be unstable against one.", "The values with spin–orbit coupling rest on a further run, with no atom moved. All the others leave it out. In our tests on six compounds, our DFT code and VASP differed by 0.01 eV per atom on average in the coupling's effect on the formation energy.", "The hull is built from a list of measured and predicted phases of these elements, in the same method. Most of those were relaxed by a learned potential and then loosely by DFT, which in a few left the potential's cell as it was.", "In our tests the cohesive energies of 22 transition metals missed by 0.4 eV per atom on average, and a compound carries its elements' errors in proportion.", "A label such as K1 counts that element's sites, in the structure's order.", "The formation energy is relative to bcc K, fcc Pt and black P (measured enthalpies usually start from red P or else from white P, which lies higher).", "Our list of phases has no other structure of this formula, so none was compared."], "caution": "Some of these results are doubtful; see the notes after them.", "structure": {"cell": {"a": 6.221, "b": 13.932, "c": 5.935}, "sites": [["K", "4c", 0, 0.2088, 0.25], ["K", "4c", 0, 0.5784, 0.25], ["Pt", "4a", 0, 0, 0], ["P", "8g", 0.1755, 0.8891, 0.25]], "relaxed_in": "r²SCAN+rVV10", "before_relaxation": {"source": "a calculated one, made by putting other elements into a structure from the Materials Project or the Crystallography Open Database and relaxing it with the learned potential PET-OMat", "space_group": "Cmcm", "cell": {"a": 6.342, "b": 14.345, "c": 5.931}, "sites": [["K", "4c", 0, 0.2124, 0.25], ["K", "4c", 0, 0.5728, 0.25], ["Pt", "4a", 0, 0, 0], ["P", "8g", 0.1718, 0.8899, 0.25]]}}, "values": {"formation_energy_eV_per_atom": -0.632, "energy_above_hull_meV_per_atom": 29, "cohesive_energy_eV_per_atom": 3.64, "band_gap_eV": 0.63, "gap_is_direct": false, "least_direct_gap_eV": 0.7, "density_g_per_cm3": 4.33, "volume_Å3_per_atom": 25.72, "magnetic_order": "none", "formation_energy_with_spin_orbit_eV_per_atom": -0.616, "band_gap_with_spin_orbit_eV": 0.64, "least_direct_gap_with_spin_orbit_eV": 0.73, "dimensions_of_bonding": 3, "is_polar": false, "nearest_neighbours_Å": {"P–P": 2.18, "Pt–P": 2.4, "K–P": 3.22}, "neighbours": {"K1": "6 P (2 at 3.22 and 4 at 3.44 Å) and 2 Pt at 3.27 Å", "K2": "6 P (2 at 3.32 and 4 at 3.62 Å), 4 K (2 at 3.60 and 2 at 3.68 Å) and 4 Pt at 3.62 Å", "Pt": "4 P at 2.40 Å and 2 Pt at 2.97 Å [PtP₄, flat, with angles of 54, 126 and 180°]", "P": "1 P at 2.18 Å, 2 Pt at 2.40 Å and 6 K at 3.22 to 3.62 Å"}, "lowest_mixture_of_other_formulas": [{"formula": "KPtP", "space_group": "P2_13", "share_of_atoms": 0.6, "formation_energy_eV_per_atom": -0.727, "structure_is_from": "Alexandria"}, {"formula": "KP", "space_group": "P2_12_12_1", "share_of_atoms": 0.4, "formation_energy_eV_per_atom": -0.561, "structure_is_from": "the Materials Project"}], "energy_above_that_mixture_meV_per_atom": 29}, "notes_on_the_results": {"notes": ["With a gap as narrow as this crystal's, r²SCAN+rVV10 can put the wrong valley lowest, as it does in Ge.", "Through its 4 P, Pt shares edges with 2 Pt. That count leaves out K.", "The relaxed crystal is itself among the listed phases, one built by analogy with a form of K₂PdP₂.", "No moments survive from a start with parallel spins.", "The band gap is indirect, from a point near k = (0.39, 1, 0) to a point near k = (0.54, 0.04, 0.31). The least direct gap lies at the zone-boundary point k = (0.5, 0.5, 0). Here k is in the reciprocal axes of the conventional cell.", "At its size, the gap in r²SCAN+rVV10 is typically 20 to 40% too narrow, by our tests, and can be under half the real one."], "on_the_method": {"known_error": "On compounds with a large volume per atom in our tests, it missed measured formation enthalpies by 0.06 eV per atom and volumes by 1.7% on average. Its competing phases and elements may have used any of our builds. Put on one zero, their energies agreed within 0.13 meV per atom in nine of ten, but about one magnetic run in fifty ended in another state."}}, "run_times": {"relaxation_and_ground_state": ["The learned potential PET-MAD, first guess at the structure, which DFT may not use (10 atoms): 14 s on 4 vCPUs (AMD EPYC).", "Our DFT code, r²SCAN+rVV10 single point, 4 runs (10 atoms): from 5 s (48 k-points) to 9 s (192 k-points) on 4 vCPUs (AMD EPYC), summing to 30 s.", "Our DFT code, r²SCAN+rVV10 relaxation (10 atoms, 80 k-points, 6 steps): 8 s on 16 vCPUs (Intel Xeon).", "Our DFT code, r²SCAN+rVV10 single point with band energies, 2 runs (10 atoms, 96 k-points): 6 s (bands at 55 k-points) and 7 s (bands at 106 k-points) on 16 vCPUs (AMD EPYC).", "Our DFT code, r²SCAN+rVV10 single point with band energies (10 atoms, 96 k-points, bands at 27 k-points): 8 s on 4 vCPUs (AMD EPYC).", "Our DFT code, r²SCAN+rVV10+SOC single point with band energies (10 atoms, 48 k-points, bands at 12 k-points): 7 s on 16 vCPUs (AMD EPYC).", "Together these used 11 vCPU-minutes."]}}